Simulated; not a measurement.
{"formula": "TlAgS", "space_group": "Pnma", "property": "band gap under pressure", "method": {"name": "r²SCAN, from cells of slightly less and more volume with the shape and atoms relaxed, at 0 K", "program": "dft", "known_error": "In our tests of r²SCAN on nine mostly stiff crystals without moments, the gap's dE/d ln V was on average 1.0 eV from the measured one and its dE/dP 7 meV per GPa, though a soft crystal's error per GPa can be many times that."}, "notes": ["The slopes leave out spin–orbit coupling, which can change them.", "The remaining notes are on the crystal's structure and ground state.", "r²SCAN puts Cu's and Ag's filled d levels too high, so such a compound's gap is typically 0.6 to 1.1 eV too narrow, and can close."], "caution": "Some of these results are doubtful; see the notes after them.", "structure": {"cell": {"a": 9.235, "b": 4.4, "c": 7.181}, "sites": [["Tl", "4c", -0.0011, 0.25, 0.2279], ["Ag", "4c", 0.2349, 0.25, 0.5721], ["S", "4c", 0.3053, 0.25, 0.9105]], "relaxed_in": "r²SCAN", "starting_structure": "a calculated one from the Materials Project"}, "values": {"gap_slope_with_pressure_meV_per_GPa": null, "gap_slope_with_log_volume_eV": null, "least_direct_gap_slope_with_log_volume_eV": null, "hydrostatic_bulk_modulus_GPa": 29.2}, "ground_state": {"method": "r²SCAN", "program": "dft", "energy_above_hull_meV_per_atom": 13, "band_gap_eV": 0.65, "band_gap_with_spin_orbit_eV": 0.56, "magnetic_order": "none"}, "notes_on_the_results": {"notes": ["With 2% less and more volume (steps of 0.02 in ln V), and the shape and atoms relaxed, the pressure changes by +0.59 and −0.58 GPa, which is a bulk modulus of 29.2 GPa. Each 1% of volume changes a by 0.89%, b by 0.06% and c by 0.05%.", "The r²SCAN gap changes by +15 meV when squeezed and by −5 meV when stretched. Those make no single slope. The squeezed side alone gives a dE/d ln V of −0.76 eV and the stretched side −0.26, and neither counts as a result.", "The least direct gap changes by +16 meV when squeezed and by −5 meV when stretched. Those make no single slope. The squeezed side alone gives a dE/d ln V of −0.80 eV and the stretched side −0.27, and neither counts as a result.", "The remaining notes are on the crystal's structure and ground state.", "The crystal's relaxation moved far from the starting structure."]}, "run_times": {"this_property": ["r²SCAN relaxation in a fixed cell, 6 runs (12 atoms, 144 k-points): from 10 s (1 step) to 25 s (4 steps) on 16 vCPUs (AMD EPYC), summing to 1.7 min.", "r²SCAN single point with band energies, 3 runs (12 atoms, 90 k-points, bands at 40 k-points): 34 to 35 s each on 4 vCPUs (Intel Xeon), summing to 1.7 min.", "Together these used 34 vCPU-minutes."]}}